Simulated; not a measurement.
{"formula": "Er6Cu16Al7", "space_group": "Fm-3m", "property": "electron–phonon coupling and superconductivity", "method": {"name": "Harmonic phonons and their coupling to the electrons by linear response in r²SCAN, without spin–orbit coupling, and then the isotropic Eliashberg equations, with an assumed μ* of 0.13, the conventional value (arXiv:cond-mat/9604124), which we take at the phonons' root mean square energy", "program": "our DFT code", "known_error": "In our tests on 39 superconductors it gave 0.3 to 5.5 times the measured transition temperature, and typically 1.3 times, on 20 its λ was typically 1.5 times the value inferred from experiment, and a few metals that hardly superconduct, or don't, got transitions of up to 12 K, but no crystal in those tests has 4f moments."}, "notes": ["The mesh of phonons stands for a supercell 12 Å wide. The electrons' smearing of 0.4 eV, with which the phonons were calculated, can hide a weak charge-density wave. For the sums over the Fermi surface, the phonons and their coupling were interpolated onto a much denser mesh.", "The 4f moments of Er, which would break the pairs and could remove any transition, are left out.", "A transition temperature of zero means that none was found down to 0.1 K.", "The remaining notes are on the crystal's structure and ground state.", "Er is calculated as trivalent, with its 4f electrons held in the core, so their moment and levels are left out. Its PAW file is pslibrary's, regenerated with an added f projector that was set by agreement with VASP."], "caution": "Some of these results are doubtful; see the notes after them.", "values": {"electron_phonon_coupling_lambda": 0.29, "lambda_by_the_element_that_moves": {"Er": 0.12, "Cu": 0.13, "Al": 0.05}, "three_lowest_branches_share_of_lambda_percent": 9, "most_strongly_coupled_share_of_the_zone_that_gives_half_of_lambda_percent": 45, "superconducting_temperature_without_4f_moments_K": 0.0, "superconducting_temperature_at_other_mu_star_without_4f_moments_K": {"0.10": 0, "0.16": 0}, "superconducting_temperature_anisotropic_without_4f_moments_K": 0.0, "sommerfeld_coefficient_with_phonon_enhancement_mJ_per_K2_per_mol_of_formula_units": 35, "states_of_both_spins_at_fermi_level_per_eV_per_atom": 0.39, "plasma_energy_eV": 2.3, "root_mean_square_fermi_speed_1e6_m_per_s": 0.29, "coupling_weighted_logarithmic_mean_phonon_energy_meV": 15, "coupling_weighted_root_mean_square_phonon_energy_meV": 19, "lambda_times_mean_square_phonon_energy_meV2": 110, "phonon_energy_below_which_half_of_lambda_lies_meV": 14, "highest_phonon_energy_meV": 42}, "structure": {"cell": {"a": 12.169}, "sites": [["Er", "24e", 0.2873, 0, 0], ["Cu", "32f", 0.122, 0.122, 0.122], ["Cu", "32f", 0.3267, 0.3267, 0.3267], ["Al", "4a", 0, 0, 0], ["Al", "24d", 0, 0.25, 0.25]], "relaxed_in": "r²SCAN", "starting_structure": "a calculated one from the Materials Project"}, "ground_state": {"method": "r²SCAN", "program": "our DFT code", "energy_above_hull_meV_per_atom": 0, "magnetic_order_without_4f_moments": "none"}, "notes_on_the_results": {"notes": ["The density of states is averaged over much less than 0.1 eV, and a mean over that range differs from it.", "With an eighth of the points on the mesh for the Fermi surface, λ comes out 5% lower. The full mesh's density of states is within 3% of the converged one. The phonons' own mesh wasn't refined. At q = (0.5, 0.5, 0.5) in the reciprocal axes of the cell that is given, where a distortion would double the primitive cell, the phonons are merely interpolated, so an instability there could be missed."]}, "run_times": {"this_property": ["Our DFT code, r²SCAN single point (29 atoms, 3×3×3 k-mesh): 14 s on 4 vCPUs (Intel Xeon).", "Our DFT code, r²SCAN single point (29 atoms, 6×6×6 k-mesh): 10 s on 16 vCPUs (Intel Xeon).", "Our DFT code, r²SCAN relaxation (29 atoms, 5×5×5 k-mesh, 3 steps): 27 s on 16 vCPUs (Intel Xeon).", "Our DFT code, r²SCAN DFPT electron–phonon coupling with its ground state, Boltzmann resistivity and Eliashberg equations (29 atoms, 108 k-points, 4-point q-mesh, 2,048-point fine k- and q-mesh): 14 h on 60 vCPUs (Intel Xeon).", "Together these used 814 vCPU-hours."]}}